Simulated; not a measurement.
{"material": "amorphous Zr₇₄Hf₂₀Si₆ oxide", "family": "amorphous high-κ oxides", "design": {"base": "Zr", "second": "Si", "second_percent": 6, "third": "Hf", "third_percent": 20, "fourth": null, "fourth_percent": 0, "nitrogen": 0}, "nominal_atomic_percent": {"Hf": 6.67, "O": 66.67, "Si": 2.0, "Zr": 24.67}, "method": "One cell of this glass, which learned potentials quenched from the melt and DFT then relaxed. One cell's values scatter about the glass's. Springs kept the hot anions from pairing. So fast a quench leaves more disorder than a real glass has, and the composition may really crystallise or unmix. VASP then calculated the cells in r²SCAN+rVV10 at one k-point, without spin. A cell counts as relaxed if no force is over 0.15 eV/Å. A learned potential proposes how the ions follow a strain or a field, and directions in which it slides are pinned. That can leave one cell's modulus a fifth too high. The moduli are Voigt's averages, an upper bound. Neighbours are counted within 1.32 times the cation's usual distance to its three nearest anions, and their means are over the cations. The mean bond length averages each kind of bond's median. The formation energy is from the elements' crystals and molecules, whose runs had their own cutoff and k-meshes, with no correction. The electrons' responses are plain r²SCAN's. The spectrum is of independent electrons on a finer mesh, with the empty bands raised by HSE06's shift. Tauc's line is fitted where α is 30,000 to 200,000 per cm, and no gap is given where it ends well below the cells' lowest transitions. The index is at 633 nm, from ε∞ in a finite field, with that spectrum's dispersion.", "check_against_measurements": {"summary": "Against measurements on dense films and bulk glasses of oxides and oxynitrides, this method's mean error, and its root-mean-square error in a change, were: density 1% low and 5% (45 cases); Young's modulus 18% low and 21% (29 cases); index 1% high and 3% (34 cases); dielectric constant κ 3% low and 37% (76 cases); Tauc gap 13% low and 23% (31 cases, and 1 with no value). Over amorphous materials of all sorts, they were 1% high and 2% for 50 bond lengths, and 1% high and 13% for 53 coordination numbers. No formation energy or thermal conductivity was compared.", "properties": {"density": {"bar": "met", "least_change_taken_as_resolved": "12%"}, "Young's modulus": {"bar": "missed, with an error in a change of 21% (23% among films), against a bar of 11% and 64% for predicting no change", "least_change_taken_as_resolved": "26%"}, "refractive index": {"bar": "missed, with an error in a change of 4.1% among films, against a bar of 3.5% and 19% for predicting no change", "least_change_taken_as_resolved": "7%"}, "dielectric constant κ": {"bar": "missed, with an error in a change of 37% (45% among films), against a bar of 15% and 90% for predicting no change", "least_change_taken_as_resolved": "57%"}, "Tauc gap": {"bar": "missed, with an error in a change of 23%, against a bar of 9% and 39% for predicting no change", "least_change_taken_as_resolved": "26%"}, "mean bond length": {"bar": "missed, with an error in a change of 2.7% among films, against a bar of 2% and 22% for predicting no change", "least_change_taken_as_resolved": "4%"}, "mean coordination number": {"bar": "missed, with an error in a change of 13% (15% among films), against a bar of 10% and 69% for predicting no change", "least_change_taken_as_resolved": "17%"}}}, "known_limit": "In the comparison with measurements, five of nine films with much La or Zr had a calculated κ of 1.6 to 1.8 times the measured one, though two of LaLuO₃ had a third too little. So a rise in κ that comes from adding either may not be real.", "atoms_in_the_cell": {"Hf": 7, "O": 68, "Si": 2, "Zr": 25}, "density_g_per_cm3": 6.067, "youngs_modulus_gpa": 146.871, "mean_coordination": 6.324, "mean_bond_length_angstrom": 2.109, "formation_energy_ev_per_atom": -3.645, "bulk_modulus_gpa": 118.995, "shear_modulus_gpa": 56.738, "failures": [], "structure_from_the_learned_potential": {"cubic_cell_side_angstrom": 10.854, "positions_angstrom": {"Hf": [[6.155, 9.836, 0.84], [9.256, 8.172, 5.859], [4.576, 3.726, 1.447], [4.923, 6.762, 10.817], [9.215, 6.654, 10.764], [8.107, 1.108, 9.331], [1.669, 7.399, 10.784]], "O": [[0.58, 10.225, 7.674], [7.725, 2.973, 9.134], [10.654, 9.554, 2.919], [5.873, 8.978, 7.364], [3.511, 9.115, 4.235], [6.671, 1.542, 5.748], [0.235, 5.808, 10.166], [10.694, 2.805, 5.53], [9.176, 6.077, 1.957], [5.354, 2.174, 2.644], [2.55, 0.67, 2.949], [1.097, 0.569, 5.109], [5.858, 8.582, 9.974], [6.792, 3.938, 6.587], [2.227, 4.409, 9.139], [0.279, 3.196, 10.357], [8.696, 10.147, 5.081], [8.624, 8.295, 9.927], [1.487, 2.132, 7.832], [10.744, 7.751, 0.866], [4.808, 4.266, 5.02], [3.098, 3.741, 3.035], [4.484, 10.284, 1.968], [1.03, 0.59, 0.727], [9.975, 0.66, 9.874], [6.79, 0.088, 2.808], [4.699, 4.735, 10.447], [8.255, 2.683, 3.898], [3.266, 9.021, 7.171], [2.081, 6.248, 7.021], [3.346, 7.11, 9.468], [7.284, 0.677, 0.265], [3.398, 2.367, 0.267], [7.412, 5.227, 3.643], [5.789, 6.189, 8.868], [8.937, 1.256, 7.188], [8.502, 9.17, 7.442], [6.457, 3.385, 0.731], [10.481, 6.888, 6.767], [2.561, 0.331, 9.438], [1.769, 7.965, 2.81], [4.304, 1.189, 7.74], [5.727, 7.302, 4.153], [8.944, 3.37, 1.465], [0.81, 8.277, 9.139], [8.32, 5.817, 9.133], [4.858, 6.446, 6.513], [3.1, 6.57, 1.059], [5.11, 5.603, 2.138], [0.541, 8.707, 5.338], [9.202, 0.816, 2.044], [5.722, 10.067, 5.133], [4.345, 3.693, 7.924], [3.801, 1.708, 4.996], [7.776, 8.718, 1.712], [8.838, 7.815, 3.889], [3.147, 6.186, 4.296], [0.355, 2.884, 2.763], [10.713, 4.327, 7.936], [0.087, 5.631, 3.935], [9.092, 4.738, 5.49], [5.354, 7.999, 1.586], [2.242, 9.281, 0.252], [6.609, 0.214, 8.39], [7.068, 6.189, 0.439], [2.14, 4.006, 5.35], [4.794, 10.841, 10.463], [7.616, 7.032, 6.436]], "Si": [[0.596, 4.42, 9.368], [3.349, 4.614, 4.397]], "Zr": [[9.378, 4.381, 3.26], [1.557, 9.801, 3.872], [7.313, 7.723, 8.544], [1.695, 2.298, 4.144], [0.755, 10.278, 9.76], [3.063, 0.338, 0.776], [3.763, 7.364, 2.847], [7.21, 10.52, 6.485], [6.803, 4.567, 9.846], [10.537, 2.036, 1.022], [4.596, 10.226, 8.593], [8.662, 9.993, 3.048], [6.559, 5.622, 5.472], [0.169, 1.145, 6.847], [5.059, 2.606, 6.327], [1.347, 8.168, 7.196], [4.701, 8.349, 5.781], [7.391, 2.014, 1.992], [4.814, 0.442, 3.704], [3.043, 2.408, 9.006], [8.411, 2.852, 5.884], [7.013, 6.824, 2.456], [10.649, 7.386, 2.868], [3.742, 5.664, 8.1], [0.281, 5.011, 6.117]]}}, "structure_relaxed_by_dft": {"cubic_cell_side_angstrom": 10.856, "positions_angstrom": {"Hf": [[6.148, 9.847, 0.855], [9.25, 8.168, 5.849], [4.572, 3.734, 1.445], [4.942, 6.769, 10.816], [9.214, 6.672, 10.772], [8.11, 1.101, 9.324], [1.679, 7.394, 10.787]], "O": [[0.603, 10.229, 7.687], [7.715, 2.963, 9.119], [10.653, 9.552, 2.915], [5.877, 8.97, 7.359], [3.494, 9.122, 4.252], [6.669, 1.539, 5.751], [0.241, 5.805, 10.18], [10.7, 2.794, 5.536], [9.191, 6.072, 1.954], [5.348, 2.174, 2.64], [2.544, 0.675, 2.959], [1.088, 0.567, 5.115], [5.865, 8.587, 9.971], [6.788, 3.936, 6.58], [2.238, 4.422, 9.149], [0.32, 3.182, 10.359], [8.68, 10.137, 5.071], [8.627, 8.309, 9.915], [1.515, 2.137, 7.812], [10.752, 7.754, 0.862], [4.804, 4.263, 5.018], [3.095, 3.75, 3.025], [4.463, 10.261, 1.984], [1.025, 0.576, 0.748], [9.979, 0.668, 9.888], [6.776, 0.07, 2.789], [4.699, 4.745, 10.451], [8.247, 2.68, 3.892], [3.268, 9.014, 7.184], [2.075, 6.247, 7.015], [3.353, 7.123, 9.47], [7.275, 0.69, 0.258], [3.408, 2.369, 0.281], [7.414, 5.228, 3.64], [5.796, 6.189, 8.872], [8.934, 1.243, 7.196], [8.512, 9.164, 7.433], [6.455, 3.393, 0.728], [10.478, 6.895, 6.777], [2.56, 0.347, 9.457], [1.77, 7.971, 2.797], [4.326, 1.188, 7.761], [5.738, 7.319, 4.155], [8.942, 3.372, 1.447], [0.815, 8.275, 9.149], [8.332, 5.811, 9.152], [4.856, 6.446, 6.513], [3.122, 6.582, 1.058], [5.119, 5.611, 2.14], [0.518, 8.712, 5.336], [9.197, 0.816, 2.042], [5.711, 10.074, 5.133], [4.343, 3.7, 7.922], [3.794, 1.709, 5.0], [7.792, 8.722, 1.683], [8.832, 7.815, 3.878], [3.16, 6.2, 4.284], [0.342, 2.891, 2.768], [10.722, 4.323, 7.942], [0.087, 5.637, 3.942], [9.1, 4.73, 5.486], [5.367, 8.007, 1.581], [2.243, 9.28, 0.25], [6.618, 0.188, 8.404], [7.075, 6.191, 0.446], [2.134, 4.017, 5.339], [4.793, 10.833, 10.481], [7.62, 7.022, 6.435]], "Si": [[0.607, 4.419, 9.375], [3.348, 4.624, 4.39]], "Zr": [[9.378, 4.379, 3.252], [1.548, 9.812, 3.875], [7.315, 7.723, 8.534], [1.682, 2.303, 4.151], [0.753, 10.277, 9.784], [3.058, 0.344, 0.788], [3.772, 7.387, 2.838], [7.208, 10.52, 6.484], [6.807, 4.562, 9.847], [10.536, 2.032, 1.021], [4.598, 10.213, 8.607], [8.662, 9.991, 3.033], [6.546, 5.619, 5.47], [0.173, 1.143, 6.857], [5.052, 2.604, 6.336], [1.336, 8.178, 7.202], [4.699, 8.354, 5.78], [7.382, 2.016, 1.986], [4.805, 0.444, 3.704], [3.044, 2.415, 9.015], [8.411, 2.846, 5.883], [7.019, 6.83, 2.459], [10.658, 7.383, 2.866], [3.745, 5.671, 8.103], [0.287, 5.025, 6.126]]}}, "run_times": ["melt and quench on the learned potential PET-MAD-S 1.6 (with VASP's single points, to correct its pressure), 6 runs (99 to 102 atoms): 6,125 to 12,467 s each on 4 vCPUs (AMD EPYC, Intel Xeon).", "r²SCAN+rVV10 relaxation in VASP, 6 runs (99 to 102 atoms): 270 to 744 s each on 16 vCPUs (AMD EPYC, Intel Xeon).", "r²SCAN response to a field in VASP, 4 runs (99 to 102 atoms): 1,592 to 3,982 s each on 16 vCPUs (AMD EPYC, Intel Xeon).", "r²SCAN+rVV10 force constants in VASP, 4 runs (99 to 102 atoms): 580 to 744 s each on 16 vCPUs (AMD EPYC, Intel Xeon).", "r²SCAN+rVV10 elastic constants in VASP, 6 runs (99 to 102 atoms): 766 to 1,335 s each on 16 vCPUs (AMD EPYC, Intel Xeon).", "HSE06 levels in VASP, 4 runs (99 to 102 atoms): 203 to 303 s each on 16 vCPUs (AMD EPYC, Intel Xeon).", "r²SCAN optical spectrum in VASP, 4 runs (99 to 102 atoms): 577 to 1,104 s each on 16 vCPUs (AMD EPYC)."]}